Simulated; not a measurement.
{"step": "MoO(OH)* → MoO2* + H*", "face": "Mo(110)", "about": "Part of a network of reactions for the thermal atomic layer deposition of Mo on itself. The slab was cut from the crystal at rev-vdW-DF2's lattice (a = 3.149 Å), and is 6.7 Å thick, with its lowest 50% of atoms held. In rev-vdW-DF2's tests of this slab with Cl, CO and an adatom, a finer k-mesh than the energies' moved an energy of adsorption by up to 0.03 eV (1.5%), a wider cell (where the site was the same) by 0.02 eV (0.8%), and more held layers by 0.02 eV (0.9%), where the percentages are of those energies' mean size. ", "method": "Plane-wave PAW DFT in our DFT code. rev-vdW-DF2 made the structures and vibrations, from starts that learned potentials proposed, and r²SCAN+rVV10, optB88-vdW and RPBE are single points on those structures. optB88-vdW is close kin to rev-vdW-DF2, so their agreement shows little, and RPBE has no dispersion, so it binds large fragments too weakly. A star marks what is adsorbed. Each fragment is alone in its cell on a clean face, where a film that grows is crowded and rough. Energies are electronic, with no zero-point energy unless they say so. The slab is Mo64, with its lowest 32 atoms held, in a cell of 1.12 nm² by 22.5 Å, with a dipole correction. Its k-mesh is 2×2 shifted for structures and 3×3 for energies, which are extrapolated from a Gaussian smearing of 0.2 eV. Each energy had a search for lower electronic states. rev-vdW-DF2's also tested for a magnet, and the other methods have spin only where it found one. Wavenumbers are with the slab held still, so by the reduced mass the stretch of a bond to one of its atoms is too low, by up to about half where that atom is much the lighter. Reactants and products are each at their lowest found, and apart, from runs that aren't among those timed here. Atoms count as bonded within 1.22 times the sum of their covalent radii plus 0.1 Å, and hollows of different stacking aren't told apart.", "search": "The learned potential PET-MAD began 18 scans and 40 guesses with the bonds half made, and refined the lowest, which it also tried at 24 other places. Another learned potential climbed from 32 copies of the lowest tops. DFT tried 4 of the lowest paths, and a lower one may exist. Moves between sites and conformers are taken to be faster than the step. One calculator jumped between all these structures, which is the likely cause of any warning on its trajectory's energy.", "known_errors": ["Against 15 barriers of small molecules on Ru, Rh, Ir and NiAl, derived from measurements (three are those of functionals that match molecular beams, one of them RPBE), the mean absolute error was 0.41 eV (46% of the mean size) in rev-vdW-DF2, 0.50 (55%) in r²SCAN+rVV10, 0.35 (39%) in optB88-vdW and 0.16 (18%) in RPBE. On average rev-vdW-DF2 put the 7 from the gas 0.56 eV (77%) too low, the 5 splittings on the surface 0.29 eV (31%) too low and the 3 recombinations 0.28 eV (22%) too high. In rev-vdW-DF2, 29 differences between them of over 0.2 eV (0.87 on average) were 58% off, and 86% had the right sign. So rev-vdW-DF2 missed our pass mark (0.2 eV and 25%, with differences under 50% off and 85% right in sign). RPBE met it. Trends between faces are barely tested. No measured case had a halogen, a precursor or a large ligand, or was on Mo or a silicide.", "In all 26 whole reactions that were checked against tabulated enthalpies (of metal halides, carbonyls and RuO₄), all four methods put the way from the gaseous precursor to the film too far uphill, by a mean 1.6 to 1.9 eV a molecule (47% to 57% of the mean size). Their spread doesn't show this error, and how it's shared among the steps is unknown.", "A random 162 steps were searched again on PET-MAD alone, about three times as hard and from another seed. In rev-vdW-DF2 its top was over 0.1 eV lower (about 14% of a typical barrier) in 24, and that much higher in 11. Only 10 of the lower ones were converged saddles that lead to the products, and those were at most 0.5 eV lower.", "As a test of the program alone, VASP made r²SCAN+rVV10 single points on the same structures for 1099 steps of smaller fragments without spin. Its barriers differed from our DFT code's by a mean 0.004 eV (0.6% of their mean size), and by at most 0.03."], "outcome": "The top is a saddle that was converged on DFT's forces, with a negative curvature along its mode. DFT relaxations from its two sides gave the structures before and after it. Those could stop at 0.05 eV/Å, so either may be a shelf and no true minimum.", "top_above_the_reactants_eV": {"rev-vdW-DF2": 0.64, "r²SCAN+rVV10": 0.72, "optB88-vdW": 0.68, "RPBE": 0.67, "range": "0.08 eV, 12% of their mean size (0.08 eV without RPBE)"}, "reaction_energy_eV": {"rev-vdW-DF2": -0.96, "r²SCAN+rVV10": -1.06, "optB88-vdW": -0.94, "RPBE": -0.77, "range": "0.29 eV, 31% of their mean size (0.12 eV without RPBE)", "signs": "agree"}, "rates": {"about": "By transition-state theory, at kT/h over the highest in free energy of the top and the two sides, with no tunnelling, diffusion or count of equivalent paths. Where two fragments meet, a constant is per site, and is to be multiplied by both coverages. The adsorbate's atoms vibrate harmonically on a rigid slab, with imaginary modes and those under 50 cm⁻¹ raised to that, which understates the entropy of what is loosely bound.", "°C": [200, 300, 400], "forward": {"rev-vdW-DF2_zero_point_change_to_the_top_eV": -0.18, "rev-vdW-DF2_prefactor_over_the_top_at_300_°C_per_s": "7.6e+12", "log10_rate_constant_per_s": {"rev-vdW-DF2": [7.9, 8.8, 9.5], "r²SCAN+rVV10": [7.1, 8.1, 8.9], "optB88-vdW": [7.4, 8.4, 9.1], "RPBE": [7.6, 8.5, 9.2], "range": [0.8, 0.7, 0.6], "range_without_RPBE": [0.8, 0.7, 0.6]}}, "backward": {"rev-vdW-DF2_zero_point_change_to_the_top_eV": -0.06, "rev-vdW-DF2_prefactor_over_the_top_at_300_°C_per_s": "2.1e+13", "log10_rate_constant_per_s": {"rev-vdW-DF2": [-3.1, -0.2, 1.9], "r²SCAN+rVV10": [-5.0, -1.7, 0.6], "optB88-vdW": [-3.4, -0.4, 1.7], "RPBE": [-1.4, 1.2, 3.1], "range": [3.6, 2.9, 2.5], "range_without_RPBE": [1.9, 1.5, 1.3]}}}, "in_rev-vdW-DF2": {"apart": {"MoO(OH)*": "Mo to 4 Mo; O to 1 Mo; O to 3 Mo", "MoO2*": "Mo to 4 Mo; O to 3 Mo (×2)", "H*": "H to 3 Mo"}, "along_the_path": {"before": {"eV_against_the_top_on_the_structures_mesh": -0.63, "parting_O2–H3_Å": 0.97, "bonded": "Mo to 4 Mo; O to 1 Mo; O to 3 Mo"}, "top": {"eV_against_the_top_on_the_structures_mesh": 0.0, "parting_O2–H3_Å": 1.3, "bonded": "Mo to 4 Mo; O to 1 Mo; H to 1 Mo; O to 3 Mo"}, "after": {"eV_against_the_top_on_the_structures_mesh": -1.22, "parting_O2–H3_Å": 2.43, "bonded": "Mo to 4 Mo; O to 1 Mo; H to 3 Mo; O to 3 Mo"}}, "at_the_top": {"bonds_to_the_slab_Å": {"Mo1–Mo(s)": [2.43, 2.49, 2.76, 3.04], "O2–Mo(s)": [2.22], "H3–Mo(s)": [1.98], "O4–Mo(s)": [2.1, 2.12, 2.22]}, "own_bonds_Å": {"Mo1–O2": 1.91, "Mo1–O4": 2.16}, "bader_charge_e": -1.34, "bader_charges_e": {"Mo1": 0.7, "O2": -0.99, "H3": 0.08, "O4": -1.14}, "work_function_eV": {"clean": 4.84, "with_it": 4.7}, "d_band_centre_of_the_bonded_atoms_when_clean_eV": -0.21, "largest_move_of_a_slab_atom_Å": 0.16, "wavenumbers_cm-1": "1475i 116 122 182 209 291 316 360 462 547 621 1216", "structure_Å": "Mo1 0.00 0.00 1.85; O2 -1.20 1.42 2.28; H3 -1.24 2.54 1.61; O4 0.55 -2.04 1.40; Mo(s) -0.83 -1.30 -0.03; Mo(s) -1.71 1.31 0.12; Mo(s) 2.08 -1.39 0.12; Mo(s) 1.14 1.22 0.00; Mo(s) 0.26 -3.83 0.13"}}, "run_times": ["a search for a fragment's poses with the learned potential PET-MAD (68 atoms): 108 s on 16 vCPUs (AMD EPYC).", "a search for a step's saddles with the learned potential PET-MAD (68 atoms): 336 s on 16 vCPUs (AMD EPYC).", "rev-vdW-DF2 search for a saddle and its ends in our DFT code, with the learned potential PET-MAD choosing the steps, 2 runs (68 atoms): 424 to 570 s each on 16 vCPUs (AMD EPYC).", "rev-vdW-DF2 relaxation of a slab in our DFT code (64 atoms): 29 s on 16 vCPUs (AMD EPYC).", "rev-vdW-DF2 single point on a slab in our DFT code, with a search for lower electronic states, 3 runs (64 to 68 atoms): 19 to 242 s each on 16 vCPUs (AMD EPYC).", "r²SCAN+rVV10 single point on a slab in our DFT code, with a search for lower electronic states, 2 runs (64 to 68 atoms): 117 to 123 s each on 16 vCPUs (AMD EPYC).", "optB88-vdW single point on a slab in our DFT code, with a search for lower electronic states, 2 runs (64 to 68 atoms): 37 to 41 s each on 16 vCPUs (AMD EPYC).", "RPBE single point on a slab in our DFT code, with a search for lower electronic states, 2 runs (64 to 68 atoms): 31 to 32 s each on 16 vCPUs (AMD EPYC).", "searches for saddles and their ends with a learned potential, and not DFT (68 atoms): 15 s on one shared H100.", "rev-vdW-DF2 force constants of an adsorbate by finite differences in our DFT code (68 atoms): 252 s on 16 vCPUs (AMD EPYC)."]}